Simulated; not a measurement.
{"fragment": "SiClF", "formula": "SiClF", "face": "δ-Ni₂Si(100)", "about": "Part of a network of reactions for the thermal atomic layer deposition of Ni2Si on itself. The slab was cut from the crystal at rev-vdW-DF2's lattice (a = 5.016, b = 3.715, c = 7.040 Å), and is 6.9 Å thick, with its lowest 44% of atoms held and Ni outermost. In rev-vdW-DF2 it had the lowest surface energy, by only 1 to 3%, of 57 endings of 9 low-index faces that aren't polar, each in its smallest cell, at chemical potentials midway between those of the film's equilibria with its two neighbouring solids. In rev-vdW-DF2's tests of this slab with Cl, CO and an adatom, a finer k-mesh than the energies' moved an energy of adsorption by up to 0.007 eV (0.5%), a wider cell (where the site was the same) by 0.009 eV (0.7%), and more held layers by 0.07 eV (5.0%), where the percentages are of those energies' mean size. The film is taken to be this form of the crystal, though it may grow in another, or be amorphous.", "method": "Plane-wave PAW DFT. rev-vdW-DF2 made the structures and vibrations, from starts that learned potentials proposed, and r²SCAN+rVV10, optB88-vdW and RPBE are single points on those structures. optB88-vdW is close kin to rev-vdW-DF2, so their agreement shows little, and RPBE has no dispersion, so it binds large fragments too weakly. A star marks what is adsorbed. Each fragment is alone in its cell on a clean face, where a film that grows is crowded and rough. Energies are electronic, with no zero-point energy unless they say so. The slab is Ni48Si24, with its lowest 32 atoms held, in a cell of 1.05 nm² by 22.5 Å, with a dipole correction. Its k-mesh is 2×2 shifted for structures and 3×3 for energies, which are extrapolated from a Gaussian smearing of 0.2 eV. Each energy had a search for lower electronic states. rev-vdW-DF2's also tested for a magnet, and the other methods have spin only where it found one. Free molecules and solids were relaxed in rev-vdW-DF2 too, in cells and meshes of their own, and each method has one cutoff for them and the slab. Atoms count as bonded within 1.22 times the sum of their covalent radii plus 0.1 Å, and hollows of different stacking aren't told apart. Wavenumbers are with the slab held still, so by the reduced mass the stretch of a bond to one of its atoms is too low, by up to about half where that atom is much the lighter.", "search": "The learned potential PET-MAD relaxed 112 starts, which were made by docking it at random sites. It then tried 64 changes to the lowest. Another learned potential relaxed 144 more starts. DFT relaxed 4 of the proposed structures.", "known_errors": ["Against 9 binding energies of H, O and small molecules on Ru, Rh and Ir, derived from measurements, the mean absolute error was 0.33 eV (29% of the mean size) in rev-vdW-DF2, 0.49 (43%) in r²SCAN+rVV10, 0.33 (29%) in optB88-vdW and 0.29 (25%) in RPBE. In rev-vdW-DF2, all of them were too strong. RPBE's error is mostly that of NH₃ and two alkanes, which it binds too weakly or not at all. In rev-vdW-DF2, 7 differences between them of over 0.2 eV (0.61 on average) were 25% off, and 100% had the right sign. So rev-vdW-DF2 missed our pass mark (0.2 eV and 25%, with differences under 50% off and 85% right in sign). Trends between faces are barely tested. No measured case had a halogen, a precursor or a large ligand, or was on Mo or a compound.", "A random 75 early fragments were searched again, about three times as hard and from another seed. In rev-vdW-DF2 that found a state over 0.1 eV lower (3% of a mean formation energy) in 6 of them, by at most 0.8 eV. The larger ones among them had had about 50 to 65 starts on PET-MAD, where later ones have 112."], "first_starts_that_became_something_else_on_PET-MAD": {"SiF* + Cl*": 5}, "formation_energy_eV": {"reaction": "HF(g) + SiH4(g) + HCl(g) → SiClF* + 3 H2(g)", "rev-vdW-DF2": -3.2, "r²SCAN+rVV10": -3.49, "optB88-vdW": -3.13, "RPBE": -2.35, "range": "1.14 eV, 37% of their mean size (0.36 eV without RPBE)", "signs": "agree"}, "in_rev-vdW-DF2": {"bonded": "Si to 3 Ni and 1 Si; Cl to 1 Ni", "bonds_to_the_slab_Å": {"Si2–Ni(s)": [2.18, 2.35, 2.56], "Si2–Si(s)": [2.92], "Cl3–Ni(s)": [2.33]}, "own_bonds_Å": {"F1–Si2": 1.62, "Si2–Cl3": 2.19}, "bader_charge_e": 0.08, "bader_charges_e": {"F1": -0.86, "Si2": 1.57, "Cl3": -0.63}, "work_function_eV": {"clean": 4.95, "with_it": 5.2}, "d_band_centre_of_the_bonded_atoms_when_clean_eV": -1.52, "largest_move_of_a_slab_atom_Å": 0.28, "wavenumbers_cm-1": "58 86 117 166 182 207 260 415 815", "poses_and_their_eV_above_it_on_the_structures_mesh": [["Si to 3 Ni and 1 Si; Cl to 1 Ni", 0.0], ["Si to 2 Ni and 1 Si; Cl to 2 Ni", 0.08], ["Si to 2 Ni and 1 Si; Cl to 1 Ni", 0.1], ["Si to 2 Ni and 1 Si; Cl to 1 Ni", 0.14]], "structure_Å": "F1 0.00 0.00 2.09; Si2 0.89 1.02 1.20; Cl3 2.77 0.85 2.32; Ni(s) 0.79 0.73 -1.33; Si(s) 2.36 2.43 -0.90; Ni(s) 2.78 0.21 0.08; Ni(s) 0.15 2.70 0.02"}, "run_times": ["a search for a fragment's poses with the learned potential PET-MAD (75 atoms): 636 s on 16 vCPUs (Intel Xeon).", "relaxations with a learned potential, and not DFT (75 atoms): 20 s on one shared H100.", "rev-vdW-DF2 relaxation of a slab, 5 runs (72 to 75 atoms): 23 to 282 s each on 16 vCPUs (AMD EPYC, Intel Xeon).", "rev-vdW-DF2 single point on a slab, with a search for lower electronic states, 4 runs (72 to 75 atoms): 21 to 300 s each on 16 vCPUs (AMD EPYC).", "r²SCAN+rVV10 single point on a slab, with a search for lower electronic states, 2 runs (72 to 75 atoms): 89 to 131 s each on 16 vCPUs (AMD EPYC).", "optB88-vdW single point on a slab, with a search for lower electronic states, 2 runs (72 to 75 atoms): 32 to 58 s each on 16 vCPUs (AMD EPYC, Intel Xeon).", "RPBE single point on a slab, with a search for lower electronic states, 2 runs (72 to 75 atoms): 26 to 36 s each on 16 vCPUs (AMD EPYC).", "rev-vdW-DF2 force constants of an adsorbate by finite differences in the DFT code (75 atoms): 267 s on 16 vCPUs (AMD EPYC)."]}